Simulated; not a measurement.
{"formula": "La2PtAg", "space_group": "P4/mmm", "property": "relaxed structure and formation energy", "method": {"name": "r²SCAN", "program": "our DFT code", "known_error": "On alloys and other crystals with few anions or none in our tests, it missed measured formation enthalpies by 0.05 eV per atom and volumes by 1.5% on average. Its competing phases and elements may have used any of our builds. Put on one zero, their energies agreed within 0.13 meV per atom in nine of ten, but about one magnetic run in fifty ended in another state."}, "notes": ["A learned potential took the relaxation's first steps, and DFT finished it. No distortion of lower symmetry was looked for, except any that an order of spins or orbitals brings, so the crystal may be unstable against one.", "The values with spin–orbit coupling rest on a further run, with no atom moved. All the others leave it out. In our tests on six compounds, our DFT code and VASP differed by 0.01 eV per atom on average in the coupling's effect on the formation energy.", "The hull is built from a list of measured and predicted phases of these elements, in the same method. Most of those were relaxed by a learned potential and then loosely by DFT, which in a few left the potential's cell as it was.", "In our tests the cohesive energies of 22 transition metals missed by 0.4 eV per atom on average, and a compound carries its elements' errors in proportion.", "The states at the Fermi level are averaged over about 0.1 eV.", "The formation energy is relative to double hcp La, fcc Pt and fcc Ag."], "structure": {"cell": {"a": 3.722, "c": 7.52}, "sites": [["La", "2g", 0, 0, 0.2309], ["Pt", "1c", 0.5, 0.5, 0], ["Ag", "1d", 0.5, 0.5, 0.5]], "relaxed_in": "r²SCAN", "before_relaxation": {"source": "a calculated one from the Alexandria database", "space_group": "P4/mmm", "cell": {"a": 3.716, "c": 7.593}, "sites": [["La", "2g", 0, 0, 0.2301], ["Pt", "1c", 0.5, 0.5, 0], ["Ag", "1d", 0.5, 0.5, 0.5]]}}, "values": {"formation_energy_eV_per_atom": -0.712, "energy_above_hull_meV_per_atom": 79, "cohesive_energy_eV_per_atom": 4.82, "band_gap_eV": 0.0, "states_at_fermi_level_per_eV_per_atom": 1.01, "unenhanced_sommerfeld_coefficient_mJ_per_K2_per_mol_of_atoms": 2.38, "density_g_per_cm3": 9.26, "volume_Å3_per_atom": 26.04, "magnetic_order": "none", "formation_energy_with_spin_orbit_eV_per_atom": -0.697, "band_gap_with_spin_orbit_eV": 0.0, "states_at_fermi_level_with_spin_orbit_per_eV_per_atom": 0.99, "dimensions_of_bonding": 3, "is_polar": false, "nearest_neighbours_Å": {"La–Pt": 3.15, "La–Ag": 3.32}, "neighbours": {"La": "4 Pt at 3.15 Å, 4 Ag at 3.32 Å and 5 La (1 at 3.47 and 4 at 3.72 Å)", "Pt": "8 La at 3.15 Å [cube]", "Ag": "8 La at 3.32 Å and 4 Ag at 3.72 Å"}, "shortest_distances_of_other_pairs_Å": {"Pt–Pt": 3.72, "Pt–Ag": 3.76}, "lowest_mixture_of_other_formulas": [{"formula": "La4Pt3", "space_group": "R-3c", "share_of_atoms": 0.486, "formation_energy_eV_per_atom": -1.126, "structure_is_from": "Alexandria"}, {"formula": "LaAg2", "space_group": "Imma", "share_of_atoms": 0.375, "formation_energy_eV_per_atom": -0.3, "structure_is_from": "the Materials Project"}, {"formula": "La7Pt3", "space_group": "P6_3mc", "share_of_atoms": 0.139, "formation_energy_eV_per_atom": -0.844, "structure_is_from": "the Materials Project"}], "energy_above_that_mixture_meV_per_atom": 64}, "notes_on_the_results": {"notes": ["The crystal lies 79 meV per atom above another structure of this formula, one built by analogy with a form of La₂CoAg, in space group P2_1/m. That structure has a formation energy of −0.792 eV per atom and 27.3 Å³ per atom, and is listed with 8 atoms in its primitive cell. On its own mesh of k-points, that structure's gap is zero in r²SCAN.", "No lower state came from starting with parallel or opposed spins."]}, "run_times": {"relaxation_and_ground_state": ["The learned potential PET-MAD, first guess at the structure, which DFT may not use (4 atoms): 9 s on 4 vCPUs (AMD EPYC).", "Our DFT code, r²SCAN single point, 17 runs: from 7 s (4 atoms, 392 k-points, light settings) to 44 s (8 atoms, 147 k-points, spin-polarised, light settings) on 4 vCPUs (Intel Xeon), summing to 7.0 min.", "Our DFT code, r²SCAN relaxation (4 atoms, 384 k-points, 4 steps): 23 s on 4 vCPUs (Intel Xeon).", "Our DFT code, r²SCAN relaxation (4 atoms, 1,944 k-points, 5 steps): 12 s on 16 vCPUs (Intel Xeon).", "Our DFT code, r²SCAN single point with band energies (4 atoms, 432 k-points, bands at 205 k-points): 21 s on 4 vCPUs (Intel Xeon).", "Our DFT code, r²SCAN single point with density of states (4 atoms, 1,600 k-points): 26 s on 4 vCPUs (Intel Xeon).", "Our DFT code, r²SCAN+SOC single point with density of states (4 atoms, 1,600 k-points): 37 s on 16 vCPUs (Intel Xeon).", "Together these used 46 vCPU-minutes."]}}